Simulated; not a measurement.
{"formula": "ZrFeNiAl", "space_group": "F-43m", "property": "relaxed structure and formation energy", "method": {"name": "r²SCAN", "program": "dft", "known_error": "On magnetic metals in our tests, it missed measured formation enthalpies by 0.08 eV per atom and volumes by 2% on average. Its competing phases and elements may have used any of our builds. Put on one zero, their energies agreed within 0.13 meV per atom in nine of ten, but about one magnetic run in fifty ended in another state."}, "notes": ["A learned potential took the relaxation's first steps, and DFT finished it. No distortion of lower symmetry was looked for, except any that an order of spins or orbitals brings, so the crystal may be unstable against one.", "The hull is built from a list of measured and predicted phases of these elements, in the same method. Most of those were relaxed by a learned potential and then loosely by DFT, which in a few left the potential's cell as it was.", "In our tests the cohesive energies of 22 transition metals missed by 0.4 eV per atom on average, and a compound carries its elements' errors in proportion.", "The states at the Fermi level are averaged over about 0.1 eV.", "Our list of phases has no other structure of this formula, so none was compared.", "r²SCAN puts the magnetic metals Cr, Fe and Co too low in energy beside many of their compounds, so one that has been made can seem unstable, most of all where that element is among its competing phases. In our tests, the formation energies of CoSb, Co₂P, Zr₂Co, HfCo₂, FeGe, FeSi and Cr₃Si lay about 0.1 to 0.2 eV per atom above measured ones, but those of Pt's alloys with Cr or Fe (CrPt₃, FePt, FePt₃ and Fe₃Pt) lay about as far below.", "r²SCAN can give a metal moments that are too large, or that the real one lacks, and can choose the wrong order."], "structure": {"cell": {"a": 6.105}, "sites": [["Zr", "4a", 0, 0, 0], ["Fe", "4c", 0.25, 0.25, 0.25], ["Ni", "4d", 0.75, 0.75, 0.75], ["Al", "4b", 0.5, 0.5, 0.5]], "relaxed_in": "r²SCAN", "before_relaxation": {"source": "a calculated one from the Open Quantum Materials Database", "space_group": "F-43m", "cell": {"a": 6.091}, "sites": [["Zr", "4a", 0, 0, 0], ["Fe", "4c", 0.25, 0.25, 0.25], ["Ni", "4d", 0.75, 0.75, 0.75], ["Al", "4b", 0.5, 0.5, 0.5]]}}, "values": {"formation_energy_eV_per_atom": -0.392, "energy_above_hull_meV_per_atom": 116, "cohesive_energy_eV_per_atom": 5.04, "band_gap_eV": 0.0, "states_at_fermi_level_per_eV_per_atom": 0.54, "unenhanced_sommerfeld_coefficient_mJ_per_K2_per_mol_of_atoms": 1.28, "density_g_per_cm3": 6.79, "volume_Å3_per_atom": 14.22, "magnetic_order": "antiferromagnetic", "kind_of_order_is_decided_in_this_method": true, "net_moment_μB_per_formula_unit": 0.0, "dimensions_of_bonding": 3, "is_polar": false, "nearest_neighbours_Å": {"Fe–Al": 2.64, "Zr–Fe": 2.64, "Zr–Ni": 2.64}, "neighbours": {"Zr": "4 Fe at 2.64 Å, 4 Ni at 2.64 Å and 6 Al at 3.05 Å", "Fe": "4 Al at 2.64 Å, 4 Zr at 2.64 Å and 6 Ni at 3.05 Å", "Ni": "4 Zr at 2.64 Å, 4 Al at 2.64 Å and 6 Fe at 3.05 Å", "Al": "4 Fe at 2.64 Å, 4 Ni at 2.64 Å and 6 Zr at 3.05 Å"}, "lowest_mixture_of_other_formulas": [{"formula": "ZrNiAl", "space_group": "P-62m", "share_of_atoms": 0.75, "formation_energy_eV_per_atom": -0.677, "structure_is_from": "the Materials Project"}, {"formula": "Fe", "share_of_atoms": 0.25}], "energy_above_that_mixture_meV_per_atom": 116}, "notes_on_the_results": {"notes": ["The formation energy is relative to ω-Zr (lower in r²SCAN than its usual form), ferromagnetic bcc Fe, ferromagnetic fcc Ni and fcc Al."]}, "run_times": {"relaxation_and_ground_state": ["The learned potential PET-OMat, first guess at the structure, which DFT may not use (4 atoms): 8 s on 4 vCPUs (AMD EPYC).", "r²SCAN single point, 12 runs: from 5 s (4 atoms, 8×8×8 k-mesh, light settings) to 57 s (8 atoms, 768 k-points, spin-polarised) on 4 vCPUs (Intel Xeon), summing to 3.2 min.", "r²SCAN relaxation, 3 runs (4 atoms, 9×9×9 k-mesh, spin-polarised): from 10 s (4 steps) to 19 s (6 steps) on 4 vCPUs (Intel Xeon), summing to 40 s.", "r²SCAN relaxation, 5 runs (spin-polarised): from 10 s (4 atoms, 16×16×16 k-mesh, 4 steps) to 30 s (8 atoms, 338 k-points, 8 steps) on 16 vCPUs, summing to 82 s.", "r²SCAN single point with band energies (8 atoms, 768 k-points, bands at 193 k-points, spin-polarised): 25 s on 16 vCPUs (Intel Xeon).", "Together these used 45 vCPU-minutes."]}}